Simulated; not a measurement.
{"formula": "V5Cr6Al", "space_group": "Immm", "property": "magnetocrystalline anisotropy and orbital moments", "method": {"name": "r²SCAN with spin–orbit coupling, in the projected form, by second variation, summed by tetrahedra, without the spins' canting", "program": "dft", "known_error": "On 20 ferromagnetic metals in our tests, given their measured structures and orders, it had the measured easy direction for 16 and the anisotropy constant within a factor of two for 10, but another order can reverse its sign. r²SCAN has no unique form for spins that can tilt. On 60 random magnets with small cells, in the DFT code but with smearing, older PAW data and coarser k-meshes, the spin–orbit part in its multicollinear form, which we trust less, differed from the projected form's by a median of 21%, and had the other sign for 6."}, "notes": ["In the calculated order, spins are opposed in all of the Cr2–V2 pairs at 2.52 Å and in all of the Cr1–V3 pairs at 2.53 Å. An element's sites are numbered as they come in the structure. The real crystal's pattern can be another.", "The anisotropy field is 2K/M, the magnetic hardness is √(K/μ₀M²), and the bound on the energy product is for a coercivity as large as that field.", "The anisotropy is for 0 K, and includes the dipolar energy. We haven't tested the orbital moments against measurements.", "The remaining notes are on the crystal's structure and ground state.", "r²SCAN puts the magnetic metals Cr, Fe and Co too low in energy beside many of their compounds, so one that has been made can seem unstable, most of all where that element is among its competing phases.", "r²SCAN can give a metal moments that are too large, or that the real one lacks, and can choose the wrong order."], "structure": {"cell": {"a": 4.245, "b": 5.955, "c": 12.539}, "sites": [["V", "2a", 0, 0, 0], ["V", "4i", 0, 0, 0.3356], ["V", "4j", 0.5, 0, 0.1668], ["Cr", "4h", 0, 0.261, 0.5], ["Cr", "8l", 0, 0.2434, 0.1711], ["Al", "2d", 0.5, 0, 0.5]], "relaxed_in": "r²SCAN", "starting_structure": "a calculated one from the Alexandria database"}, "values": {"anisotropy_constant_MJ_per_m3": 0.046, "anisotropy_energy_meV_per_magnetic_atom": 0.0042, "easy_axis": "a", "hard_axis": "c", "direction_is_clear_of_the_k_point_error": true, "anisotropy_field_T": 0.23, "magnetic_hardness_parameter": 0.47, "bound_on_the_energy_product_kJ_per_m3": 52, "spin_magnetisation_T": 0.51, "orbital_moments_μB": {"spins along a": {"V1": -0.019, "V2": -0.016, "V3": -0.015, "Cr1": -0.01, "Cr2": -0.009}, "spins along b": {"V1": -0.017, "V2": -0.017, "V3": -0.015, "Cr1": -0.009, "Cr2": -0.01}}}, "ground_state": {"method": "r²SCAN", "program": "dft", "energy_above_hull_meV_per_atom": 76, "magnetic_order": "ferrimagnetic"}, "notes_on_the_results": {"notes": ["Spin–orbit coupling is added to the collinear state by second variation. In r²SCAN the spin moments within atomic spheres are V1 −1.24, V2 −1.28, V3 −1.11, Cr1 2.13, Cr2 2.12, Al −0.04 μB. The magnetic atoms are taken to be those of V1, V2, V3, Cr1 and Cr2.", "The easiest direction is a. Spins along b cost 0.0042 meV per magnetic atom more, and along c, the hardest, 0.0051. The barrier between the first two is K = 0.046 MJ/m³, to within about 0.004 from the k-points and how they are summed.", "In meV per magnetic atom, the energy along b less that along a is made of +0.0036 from spin–orbit coupling in second variation with smearing, +0.0001 from removing the smearing and +0.0004 from the dipolar fields between the atoms (without a sample's shape). Half the change in each element's spin–orbit energy is V +0.0014, Cr +0.0021, Al +0.0001. That splits what two elements cause together equally between them, and would add up to the first part if second order were exact.", "Orbital moments are means over a site's atoms, projected on orthogonalised (Löwdin) atomic orbitals, in second variation, and positive where parallel to the atom's spin.", "The dipolar part is summed over the spin density of the run without spin–orbit coupling. It leaves out each atom's field on itself, taking an atom to be all the points that lie nearest to it. With touching spheres as the atoms, it would be +0.0005 meV per magnetic atom, in place of +0.0004.", "In its projected form, r²SCAN sees the spin density only along the direction that is being tested, so a tilt of the spins away from that direction has no exchange field. Symmetry lets the spins cant when they lie along some of these directions. The projected form leaves out the energy of that canting, which can exceed the whole anisotropy, and reverse its sign.", "The finest k-mesh has 1,944 points. The directions' energies are summed on it by tetrahedra, which have no smearing but converge more slowly with the k-mesh. The density, the spin and orbital moments and the elements' shares have a Gaussian smearing of 0.1 eV. The PAW data and the cutoff, of 528 eV, are the defaults of the DFT code."]}, "run_times": {"this_property": ["r²SCAN single point (12 atoms, 243 k-points, spin-polarised): 52 s on 4 vCPUs (Intel Xeon).", "NumPy and SciPy, dipolar sum over the spin density: 10 s on 4 vCPUs (Intel Xeon).", "r²SCAN single point with force-theorem magnetic anisotropy, continued from the converged state (12 atoms, 243 k-points, 1,944-point k-mesh for the non-self-consistent bands, spin-polarised): 10 min on 4 vCPUs (Intel Xeon).", "Together these used 46 vCPU-minutes."]}}